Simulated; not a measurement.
{"property": "migration barrier, by several methods", "host": "InGaZnO4", "host_structure": "ordered crystalline", "defect": "interstitial Fe", "charge": 3, "unpaired_electrons": 5, "definition": "The highest point of the lowest path that was found on which the guest can travel without end in at least one direction, counted from the defect's lowest form (a form is a relaxed local minimum), at a fixed charge and spin. As for diffusion in equilibrium, the path needn't pass through that form, though a guest that starts there has to get out of it first. The guest may take a host atom's site while that atom stays beside it (within 3.3 Å for the lowest form, unless the path has a lower one, and about 4.6 Å on the way, or 0.3 Å more in the larger cell). It leaves out the energy to form the defect, and any trapping at others. That path is r²SCAN's, for travel along [0 1 0]. A rough first look in r²SCAN tried the charges +3, +2, +1 and 0, and set aside 0, for which it had no lowest form that held its carriers. This one was taken as the lowest of the rest over part of the gap. It needn't be the stable one at a given Fermi level.", "in_every_method": "The structures are r²SCAN's, in fixed supercells on the host's r²SCAN lattice, and the other methods' values are at those. A method shares the doubts of those that it builds on. There is no zero-point, thermal or spin–orbit term, and the two functionals have no added dispersion term. The number of unpaired electrons is held. A charged cell has a uniform background, and no correction, which would nearly cancel in a barrier.", "check_against_measurements": "The only measured barriers of interstitials in oxides were of H, Li and He in TiO₂, SnO₂ and In₂O₃. The methods agreed far better with each other than with those. The search can miss a lower form or path, which no later method would mend, and a measured barrier can include trapping or be along a harder direction.", "methods": [{"method": "r²SCAN", "program": "dft", "how": "Plane-wave PAW DFT, on the host's r²SCAN lattice, with the supercell fixed and all atoms free. Forms were relaxed from many starts and joined by climbing-image elastic bands, in r²SCAN at 420 eV, in 84 sites with one mean-value k-point. The search then went on from its low forms and hops in 252 sites with one mean-value k-point. In all it took 143 relaxations and 97 bands in r²SCAN. r²SCAN's barrier is from single points on the deciding structures, at 520 eV with 2×2×2 k-points. Those runs were made earlier, and aren't among the times below.", "known_error": "It missed 5 measured barriers in oxides by 0.42 eV on average (at worst 1.16 too low).", "barrier_eV": 1.21}, {"method": "HSE06", "program": "dft", "how": "r²SCAN's value, plus the change from r²SCAN to HSE06 in self-consistent single points, in 84 sites at 520 eV with one mean-value k-point.", "known_error": "It missed 5 measured barriers in oxides by 0.44 eV on average (at worst 1.17 too low).", "barrier_eV": 1.17}, {"method": "RPA+ on r²SCAN's orbitals", "program": "dft", "how": "r²SCAN's value, plus the change from r²SCAN to exact exchange with random-phase correlation and a local short-range correction, evaluated once on r²SCAN's orbitals. That is for the whole cell of 84 sites at 500 eV, without the cores' correlation, at the one k-point (½, ½, 0).", "known_error": "It missed 5 measured barriers in oxides by 0.47 eV on average (at worst 1.16 too low). Another k-point moved its change by up to 0.24 eV in a test with a small gap, and by 0.03 or less in four others.", "barrier_eV": 1.1, "each_run_with_its_scf": ["30.1 minutes on 32 vCPUs, with 28 GiB", "33.2 minutes on 32 vCPUs, with 28 GiB"]}, {"method": "RPA+ on HSE06's orbitals", "program": "dft", "how": "HSE06's value, plus the change from HSE06 to exact exchange with random-phase correlation and a local short-range correction, evaluated once on HSE06's orbitals. That is for the whole cell of 84 sites at 500 eV, without the cores' correlation, at the one k-point (½, ½, 0).", "known_error": "It missed 5 measured barriers in oxides by 0.47 eV on average (at worst 1.16 too low). Other k-points moved its change by up to 0.05 eV in five hops in Si and Ge.", "barrier_eV": 1.14, "each_run_with_its_scf": ["53.1 minutes on 60 vCPUs, with 45 GiB", "41.3 minutes on 60 vCPUs, with 44 GiB"]}, {"method": "CCSD(T) embedded in RPA+", "program": "dft", "how": "The value in RPA+ on HSE06's orbitals, plus the change when coupled cluster with singles, doubles and perturbative triples replaces it for a region around the defect, in the same cell and at the same k-point. It keeps about 8 to 11 virtual natural orbitals for each occupied one, with an MP2 correction for more. The rest of the crystal stays in RPA+.", "known_error": "It missed 5 measured barriers in oxides by 0.46 eV on average (at worst 1.13 too low). A larger region or more virtual orbitals moved it by up to 0.03 eV in five simple closed-shell hops.", "why_null": "It wasn't run, since a region of whole shells, with all the nearest neighbours of the atoms that change, would have over about 33 occupied orbitals, the limit that was set for these machines' memory.", "barrier_eV": null}], "structures": {"about": "r²SCAN's places in the smaller cell, in Å, of the atoms near the change, at the minimum and then at the saddle, where like atoms are paired by nearness. The saddle needn't lie beside the minimum, so the arrows needn't show a single hop, and an atom's periodic image may be nearer to the guest than the place that is shown.", "unit_cell_ang": [[5.758, 0.0, 0.0], [0.0, 3.296, 0.0], [-2.003, 0.0, 8.598]], "supercell_ang": [[3.755, 0.0, 8.598], [-5.758, 9.887, 0.0], [-5.758, -9.887, 0.0]], "atoms": ["Fe 0.00 0.00 0.00 → -1.31 1.03 -1.70", "Zn -0.98 1.80 -1.73 → 0.17 -0.08 0.15", "O 0.02 0.13 -2.00 → 0.18 -0.01 -1.97", "O -1.00 -1.54 0.13 → -0.94 -1.62 0.43", "O -2.90 1.75 -1.88 → -3.01 1.80 -1.86", "O -1.03 1.67 0.20 → -1.11 1.59 0.09", "O 0.03 3.38 -2.07 → -0.18 3.05 -2.22", "O 1.93 0.11 0.20 → 2.08 0.14 0.29", "O -0.16 0.08 2.14 → -0.09 0.12 2.28", "O -2.87 -1.55 -1.95 → -2.50 -1.02 -1.79", "In -0.93 1.75 -4.19 → -0.82 2.04 -4.10", "O -1.99 0.00 -4.17 → -1.86 0.22 -4.05", "Zn 0.04 3.52 0.00 → -0.08 3.36 -0.17", "Ga -2.99 1.73 0.13 → -3.05 1.79 0.21", "Zn 1.82 -0.04 2.40 → 1.92 0.07 2.49", "Ga -1.03 -1.59 2.58 → -1.00 -1.60 2.48", "In -0.96 -1.58 -3.07 → -0.90 -1.58 -3.16", "In -3.83 0.08 -2.98 → -3.85 0.09 -3.05", "Ga 2.89 -1.61 -0.04 → 2.90 -1.58 -0.04", "O -2.00 3.50 -4.21 → -2.12 3.62 -4.27", "Zn 0.01 -3.24 -0.13 → 0.00 -3.23 -0.17", "Ga -1.02 1.74 2.57 → -1.02 1.72 2.61", "Ga -2.89 -1.57 -0.01 → -2.81 -1.49 0.07", "Ga 2.86 1.74 -0.16 → 2.87 1.77 -0.17"]}, "run_times": ["r²SCAN single point, in the DFT code, 2 runs (85 atoms): 17 to 18 s each on 16 vCPUs (AMD EPYC).", "HSE06 single point, in the DFT code, 2 runs (85 atoms): 99 to 116 s each on 16 vCPUs (AMD EPYC).", "RPA+ single point on r²SCAN's orbitals, in the DFT code, 2 runs (85 atoms): 1,811 to 1,996 s each on 32 vCPUs (AMD EPYC).", "RPA+ single point on HSE06's orbitals, in the DFT code, with no result, 2 runs (85 atoms): 1,041 to 1,251 s each on 32 vCPUs (AMD EPYC).", "RPA+ single point on HSE06's orbitals, in the DFT code, 2 runs (85 atoms): 2,479 to 3,187 s each on 60 vCPUs (Intel Xeon)."]}